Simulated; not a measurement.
{"title": "Selective deposition: binding and first reactions of Ru(EtCp)(NC₄H₄) [(ethylcyclopentadienyl)(pyrrolyl)ruthenium] on amorphous SiO₂ with 4.1 OH per nm²", "notation": "A star marks what is bound to the surface. EtCp is ethylcyclopentadienyl and NC₄H₄ is pyrrolyl.", "series": [{"series": "Selective deposition: Ru(EtCp)(NC₄H₄) [(ethylcyclopentadienyl)(pyrrolyl)ruthenium] on each surface", "what_changes": "the surface"}, {"series": "Selective deposition: each precursor on amorphous SiO₂ with 4.1 OH per nm²", "what_changes": "the precursor"}], "method": {"slab": "The slab was cut from a glass that the learned potential PET-MAD-S 1.6 quenched from the melt, and that r²SCAN+rVV10 relaxed to zero stress. Its lower part is held, and the cut bonds there are capped with H or OH. That potential chose which silanols to condense, and annealed the top, and r²SCAN+rVV10 then chose among several forms. For this record DFT relaxed all but the 34 held atoms of the slab's 101 (Si₂₉H₁₂O₆₀), in a periodic cell of 12.05 by 12.04 Å at 91° (1.45 nm²) that is 32.5 Å high.", "dft": "Plane-wave PAW DFT, with a cutoff of 540 eV (around which the plane waves fade out), the Γ point alone, Gaussian smearing of 0.01 eV and a dipole correction. Each gas is one molecule in a box, at the same cutoff. Structures were converged on r²SCAN+rVV10's own forces, to 0.03 eV/Å unless a doubt says otherwise, by our optimiser, in which a learned potential only chooses the next point. Each energy is then a single point with a search for lower electronic states, magnetic ones included. The values in HSE06-D3(BJ), optB88-vdW, rev-vdW-DF2 and ωB97M-V are such single points on r²SCAN+rVV10's structures, and not those methods' own minima or saddles.", "search_for_poses": "Poses of the whole molecule were proposed by the learned potential PET-MAD-S 1.6.0 and another learned potential, from 240 starts and by brief heating. DFT relaxed 7 of the lowest. The bound state is the lowest that stayed whole, of those and of the reactions' own starts, and a lower one may exist.", "search_for_reactions": "The sorts of reaction were chosen by rule, from the molecule's groups and the face's sites. Each was searched with the potential PET-MAD (PET-MAD-S 1.6, learned from r²SCAN without spin), with D3(BJ) added, from many docked starts at a few sites of each kind and from the lowest poses, by climbing from half-made bonds and by driving them. A second search with a learned potential proposed further paths. DFT followed the likeliest paths of the likeliest sorts, going by their tops and by how firmly their products are held. A product is its own path's, and a lower one may lie at another site. A saddle has a negative curvature in DFT, and was followed down on both sides. No barrier was searched for between the gas, the bound state and a path's own start. A lower path, or another reaction altogether, may exist.", "warnings": "The optimiser's points go through the program's interface for dynamics, which can warn of a trajectory's energy whenever the search jumps to an unrelated structure. A real change of electronic state at a given structure shows against its single point, and is then listed as a doubt.", "states": "All of these are r²SCAN+rVV10's, unless a key names another method. An atom's number is its place in the cell, and a bonded neighbour is any atom within about 1.3 times the sum of the covalent radii, which at a saddle can be a mere contact. Energies count from the surface before the step, with any arriving gas far away. An imaginary wavenumber is from DFT's curvature along a direction that the optimiser's model gave, so its size is a lower limit. A slab's gap and edges are those of the whole thin slab at its k-points, surface states and underside included, so they aren't the material's own. Where a molecule has no bound empty level, its LUMO is a state of its box. The dipole is the whole cell's, and is positive where its positive end is on top. Lists of vibrations hold the other atoms still, and so can give a smaller imaginary one. Positions are those of the molecule and the atoms that hold it, with the vacuum along +z."}, "known_errors": ["This method's transition states missed our check against measurements: r²SCAN+rVV10 put 18 of 19, mostly of small molecules on silicon and metals, lower against the gas than experiments do, and was off by 0.38 eV on average (76% of their mean size, or 3.7 decades in a rate at 250 °C), and rev-vdW-DF2 by 0.30 eV (59%). A second check judged r²SCAN+rVV10's mean errors by pass marks that we fixed beforehand. Its measurements are mostly of small molecules, and its desorptions mostly of weakly bound ones, near 200 K. The 55 free-energy barriers to desorption from metals were 22% off, mostly too high, which passes, but is no better than guessing one value for all (rev-vdW-DF2 was 30% off, mostly too low, and misses). Without Au and Ag r²SCAN+rVV10's error is 32%, which would miss. The 31 on bare oxides and graphite were 18% off, which passes (rev-vdW-DF2 was 29% off, and misses). The 20 prefactors of desorption were 1.5 decades off, mostly too high, which only just passes, but is no better than guessing one value for all. The 16 free-energy barriers to a first reaction on metals were 26% off, mostly too low, which misses (rev-vdW-DF2 was 26% off, mostly too low, and misses). The 14 free-energy barriers to a layer's decomposition on metals were 51% off, mostly too high, which misses, and is no better than guessing one value for all (rev-vdW-DF2 was 50% off, and misses). The worst was four times too high, in a perfect layer that left its fragments no free site, and 3 more layers gave no value. The 10 chances that a precursor reacts at a collision were 4.2 decades off, too high in 8, which misses, and is no better than guessing one value for all (rev-vdW-DF2 was 4.0 decades off, too high in 8, and misses). About half of those references are our estimates from the dose that saturates a face, whereas the calculation is for its best site. The 12 chances that H₂ or CH₄ reacts at a collision with a metal were 1.6 decades off, too high in 12, which passes (rev-vdW-DF2 was 1.0 decades off, too high in 10, and passes). The 43 full layers' densities were 27% off, which misses. On metals the outcome was right for 42 of 43 molecules that react on heating, and 18 of 27 that leave whole, which misses. Another 5 of its slowest cases hadn't ended. No rate was checked for a precursor of Mo, Ru or Hf, on a native oxide, or for any precursor on a layer.", "In r²SCAN+rVV10, 39 bound states moved by 0.02 eV on average (1% of the binding), and by 0.2 eV at most. The tops of 34 fastest reactions moved by 0.11 eV (11% of the barrier): four were lower by 0.1 to 0.5 eV, and three were higher, the worst by 0.8 and 1.2 eV. Once a slower reaction's top fell by 0.5 eV, which made it the fastest. Both searches share their potentials and their rules for sites, so they can miss the same path.", "Outside the rates, energies are electronic ones, extrapolated to no smearing, with no zero-point, thermal or entropy terms and no spin–orbit coupling. They hold for this slab and coverage, and the slab's size wasn't varied for this case.", "The face is one ideal slab, without steps, defects or impurities other than any that its description names, and it carries one such molecule in each cell.", "These are calculated steps on ideal slabs, and no forecast of whether or where a film grows, even where the methods agree. A rule that we built on such steps called 22 of 50 published cases of selective deposition rightly (44%), where always saying “no selectivity” gets 25.", "The SiO₂ slab isn't in its lowest form. The values here count from the slab as it was prepared, unless they say otherwise."], "doubts": ["This is one patch of 1.5 nm² of one glass, whose sites differ from each other and from other patches'. It has strained small rings, and hollows about 5 Å deep."], "binding": {"value": {"quantity": "adsorption energy, which is negative where it binds. With its sign turned it's the barrier to desorption, if none lies in the way of adsorption", "eV": {"r²SCAN+rVV10": -1.49, "HSE06-D3(BJ)": -1.63, "optB88-vdW": -1.76, "rev-vdW-DF2": -1.44, "ωB97M-V": -1.49}, "agreement": "The slab's 5 methods with dispersion agree on the sign, and span 0.32 eV, or 21% of r²SCAN+rVV10's value."}, "relaxed_poses_above_the_lowest_in_r²SCAN+rVV10_eV": "0.00, 0.08, 0.08, 0.10, 0.17, 0.63, 0.66. These are the relaxations' own energies, before any search for a lower magnetic state.", "held_by": "2 hydrogen bonds between its N and the face's H", "shortest_distances_Å": {"its N to the face's H": 1.61}, "states": {"the surface alone": {"bonded_neighbours_Å": {"H93": "O92 0.96", "H101": "O100 0.96"}, "bader_charges_e": {"H93": 0.61, "H101": 0.62}, "gap_eV": {"r²SCAN+rVV10": 6.22, "HSE06-D3(BJ)": 7.34}, "band_edges_from_the_vacuum_eV": {"r²SCAN+rVV10": {"highest_filled": -8.15, "lowest_empty": -1.93}, "HSE06-D3(BJ)": {"highest_filled": -9.09, "lowest_empty": -1.75}}, "dipole_e_Å": -0.49}, "the free molecule": {"bonded_neighbours_Å": {"Ru102": "9 C at 2.16 to 2.20, N119 2.19", "N119": "C123 1.38, C120 1.38, Ru102 2.19"}, "bader_charges_e": {"Ru102": 0.7, "N119": -1.08}, "homo_lumo_gap_eV": {"r²SCAN+rVV10": 4.0, "HSE06-D3(BJ)": 5.22}}, "the bound molecule": {"bonded_neighbours_Å": {"H93": "O92 0.96", "H101": "O100 1.02", "Ru102": "9 C at 2.15 to 2.20, N119 2.18", "N119": "C120 1.39, C123 1.40, Ru102 2.18"}, "bader_charges_e": {"H93": 0.62, "H101": 0.66, "Ru102": 0.7, "N119": -1.17, "sum over the atoms from the gas": 0.1}, "gap_eV": {"r²SCAN+rVV10": 3.72, "HSE06-D3(BJ)": 4.74}, "dipole_e_Å": -0.2}}, "vibrations": {"method": "r²SCAN+rVV10, harmonic, with imaginary wavenumbers written as negative", "moving_atoms": "C11H14NRu", "zero_point_energy_less_the_reactants_eV": 0.03, "wavenumbers_per_cm": [3251, 3246, 3231, 3229, 3223, 3220, 3211, 3201, 3116, 3104, 3086, 3034, 3026, 2502, 1502, 1490, 1475, 1468, 1429, 1421, 1418, 1402, 1388, 1385, 1371, 1340, 1290, 1285, 1253, 1239, 1226, 1167, 1122, 1086, 1080, 1073, 1066, 1061, 1038, 1031, 1022, 990, 958, 919, 915, 896, 895, 891, 865, 863, 856, 848, 835, 827, 816, 781, 650, 632, 612, 604, 600, 475, 453, 432, 406, 391, 367, 329, 272, 221, 180, 160, 126, 114, 88, 76, 66, 43, 38, 29, 27]}, "positions_Å": "O92 11.25 0.74 15.76; H93 11.51 1.59 16.12; O100 11.11 5.29 15.88; H101 11.81 4.58 16.10; Ru102 14.68 3.78 17.50; C103 16.73 4.43 17.78; C104 16.00 5.49 17.15; C105 16.30 6.16 15.85; C106 16.84 5.23 14.77; C107 14.95 5.86 18.05; C108 15.03 5.05 19.22; C109 16.13 4.16 19.05; H110 17.57 3.90 17.36; H111 17.04 6.95 16.04; H112 15.40 6.65 15.50; H113 17.77 4.75 15.08; H114 17.04 5.78 13.85; H115 16.13 4.43 14.55; H116 14.21 6.63 17.85; H117 14.38 5.10 20.08; H118 16.45 3.41 19.75; N119 12.81 3.37 16.48; C120 13.86 2.95 15.68; C121 14.60 1.92 16.32; C122 13.97 1.70 17.58; C123 12.88 2.62 17.65; H124 14.00 3.36 14.69; H125 15.46 1.40 15.93; H126 14.24 0.98 18.32; H127 12.14 2.73 18.42"}, "reactions": [{"sort": "exchange of its NC₄H₄ with the face's O–H", "equation": "O–H* + Ru(EtCp)(NC₄H₄) → O–Ru(EtCp)* + pyrrole", "reacting_bonds": {"where_the_path's_search_began": "at an OH bonded to one Si, with the proton of a neighbour, an OH bonded to one Si", "bonds_to_form": ["H97–N119", "Ru102–O98"], "bonds_to_break": ["O96–H97"], "pairs_that_the_search_drew_together": ["H99–O96"], "bonds_free_to_break_or_stay": ["Ru102–N119", "Ru102–C120", "Ru102–C121", "Ru102–C122", "Ru102–C123", "O98–H99"]}, "outcome": "One saddle was found on the path. Another proposed path has a saddle 0.73 eV lower in r²SCAN+rVV10, but was passed over, as its product was poorer or its other stages higher or not found. The product has a lower form, which DFT relaxed from another start, and the way to it wasn't calculated.", "doubts": ["Its rate, and any one energy for its whole equation, let the by-product leave as the product takes its settled form, which has more bonds to the face. No barrier to that was searched for, so the rate is an upper limit."], "values": [{"quantity": "barrier, from the bound molecule to the highest saddle", "eV": {"r²SCAN+rVV10": 1.04, "HSE06-D3(BJ)": 1.23, "optB88-vdW": 0.98, "rev-vdW-DF2": 1.03, "ωB97M-V": 1.16}, "agreement": "The slab's 5 methods with dispersion span 0.25 eV, or 24% of r²SCAN+rVV10's value."}, {"quantity": "energy of the highest saddle, from the reactants apart", "eV": {"r²SCAN+rVV10": -0.46, "HSE06-D3(BJ)": -0.4, "optB88-vdW": -0.78, "rev-vdW-DF2": -0.41, "ωB97M-V": -0.33}, "agreement": "The slab's 5 methods with dispersion agree on the sign, and span 0.45 eV, or 98% of r²SCAN+rVV10's value."}, {"quantity": "reaction energy with all the products on the surface, from the reactants apart", "eV": {"r²SCAN+rVV10": -0.73, "HSE06-D3(BJ)": -0.64, "optB88-vdW": -1.07, "rev-vdW-DF2": -0.68, "ωB97M-V": -0.57}, "agreement": "The slab's 5 methods with dispersion agree on the sign, and span 0.50 eV, or 68% of r²SCAN+rVV10's value."}, {"quantity": "reaction energy with the by-product in the gas, from the reactants apart", "eV": {"r²SCAN+rVV10": 0.75, "HSE06-D3(BJ)": 0.67, "optB88-vdW": 0.37, "rev-vdW-DF2": 0.71, "ωB97M-V": 0.74}, "agreement": "The slab's 5 methods with dispersion agree on the sign, and span 0.38 eV, or 51% of r²SCAN+rVV10's value."}, {"quantity": "the same, with the product in its settled form", "eV": {"r²SCAN+rVV10": 0.42, "HSE06-D3(BJ)": 0.37, "optB88-vdW": 0.11, "rev-vdW-DF2": 0.45, "ωB97M-V": 0.42}, "agreement": "The slab's 5 methods with dispersion agree on the sign, and span 0.34 eV, or 81% of r²SCAN+rVV10's value."}, {"quantity": "desorption energy of the by-product, which includes the surface's relaxation afterwards, with no barrier searched for", "eV": {"r²SCAN+rVV10": 1.48, "HSE06-D3(BJ)": 1.31, "optB88-vdW": 1.45, "rev-vdW-DF2": 1.38, "ωB97M-V": 1.32}, "agreement": "The slab's 5 methods with dispersion agree on the sign, and span 0.17 eV, or 11% of r²SCAN+rVV10's value."}], "states": [{"state": "the path's start", "is": "a minimum", "energy_eV": -1.21, "lengths_Å": {"H97–N119": 1.46, "Ru102–O98": 4.0, "O96–H97": 1.08, "H99–O96": 1.63, "Ru102–N119": 2.18, "Ru102–C120": 2.17, "Ru102–C121": 2.2, "Ru102–C122": 2.2, "Ru102–C123": 2.16, "O98–H99": 0.99}, "bonded_neighbours_Å": {"O96": "H97 1.08, Si72 1.62", "H97": "O96 1.08", "O98": "H99 0.99, Si74 1.60", "H99": "O98 0.99", "Ru102": "9 C at 2.16 to 2.20, N119 2.18", "N119": "C120 1.38, C123 1.39, Ru102 2.18", "C120": "H124 1.08, N119 1.38, C121 1.42, Ru102 2.17", "C121": "H125 1.08, C120 1.42, C122 1.43, Ru102 2.20", "C122": "H126 1.08, C123 1.42, C121 1.43, Ru102 2.20", "C123": "H127 1.08, N119 1.39, C122 1.42, Ru102 2.16"}, "bader_charges_e": {"O96": -1.51, "H97": 0.63, "O98": -1.5, "H99": 0.66, "Ru102": 0.7, "N119": -1.19, "C120": 0.33, "C121": -0.1, "C122": -0.1, "C123": 0.32, "sum over the atoms from the gas": 0.13}, "gap_eV": {"r²SCAN+rVV10": 3.83, "HSE06-D3(BJ)": 4.85}, "dipole_e_Å": 0.16}, {"state": "the saddle", "is": "a saddle", "energy_eV": -0.46, "lengths_Å": {"H97–N119": 1.05, "Ru102–O98": 2.64, "O96–H97": 1.65, "H99–O96": 1.41, "Ru102–N119": 2.71, "Ru102–C120": 2.31, "Ru102–C121": 2.17, "Ru102–C122": 2.33, "Ru102–C123": 2.65, "O98–H99": 1.05}, "angles_deg": {"O96–H97–N119": 160, "Ru102–N119–H97": 114, "N119–Ru102–O98": 63, "C120–Ru102–O98": 89, "C121–Ru102–O98": 117, "C122–Ru102–O98": 98, "C123–Ru102–O98": 67, "H99–O98–Ru102": 109}, "imaginary_wavenumber_per_cm": 79, "bonded_neighbours_Å": {"O96": "Si72 1.59", "H97": "N119 1.05", "O98": "H99 1.05, Si74 1.60", "H99": "O98 1.05", "Ru102": "8 C at 2.10 to 2.33", "N119": "H97 1.05, C123 1.35, C120 1.39", "C120": "H124 1.08, N119 1.39, C121 1.41, Ru102 2.31", "C121": "H125 1.08, C120 1.41, C122 1.43, Ru102 2.17", "C122": "H126 1.08, C123 1.40, C121 1.43, Ru102 2.33", "C123": "H127 1.08, N119 1.35, C122 1.40"}, "bader_charges_e": {"O96": -1.56, "H97": 0.54, "O98": -1.52, "H99": 0.66, "Ru102": 0.74, "N119": -1.3, "C120": 0.3, "C121": -0.08, "C122": -0.09, "C123": 0.47}, "gap_eV": {"r²SCAN+rVV10": 2.69, "HSE06-D3(BJ)": 3.87}, "dipole_e_Å": 0.38}, {"state": "the path's end", "is": "a minimum", "energy_eV": -0.73, "lengths_Å": {"H97–N119": 1.01, "Ru102–O98": 2.14, "O96–H97": 2.1, "H99–O96": 1.03, "Ru102–N119": 3.05, "Ru102–C120": 2.36, "Ru102–C121": 2.17, "Ru102–C122": 2.67, "Ru102–C123": 3.14, "O98–H99": 1.48}, "bonded_neighbours_Å": {"O96": "H99 1.03, Si72 1.61", "H97": "N119 1.01", "O98": "Si74 1.58, Ru102 2.14", "H99": "O96 1.03", "Ru102": "C103 2.10, C109 2.11, C104 2.12, C108 2.16, C121 2.17, C107 2.18, C120 2.36, O98 2.14", "N119": "H97 1.01, C123 1.35, C120 1.39", "C120": "H124 1.08, N119 1.39, C121 1.41, Ru102 2.36", "C121": "H125 1.08, C120 1.41, C122 1.44, Ru102 2.17", "C122": "H126 1.08, C123 1.38, C121 1.44", "C123": "H127 1.08, N119 1.35, C122 1.38"}, "bader_charges_e": {"O96": -1.53, "H97": 0.47, "O98": -1.51, "H99": 0.67, "Ru102": 0.82, "N119": -1.27, "C120": 0.31, "C121": -0.09, "C122": -0.07, "C123": 0.49}, "gap_eV": {"r²SCAN+rVV10": 2.43, "HSE06-D3(BJ)": 3.56}, "dipole_e_Å": 0.07}, {"state": "the surface after the step", "is": "a minimum", "lengths_Å": {"Ru102–O98": 1.99, "H99–O96": 0.99, "O98–H99": 1.65}, "bonded_neighbours_Å": {"O96": "H99 0.99, Si72 1.61", "O98": "Si74 1.60, Ru102 1.99", "H99": "O96 0.99", "Ru102": "O98 1.99, C107 2.07, C108 2.08, C104 2.09, C103 2.14, C109 2.14"}, "bader_charges_e": {"O96": -1.51, "O98": -1.48, "H99": 0.66, "Ru102": 0.74}, "gap_eV": {"r²SCAN+rVV10": 2.5, "HSE06-D3(BJ)": 3.8}, "band_edges_from_the_vacuum_eV": {"r²SCAN+rVV10": {"highest_filled": -5.11, "lowest_empty": -2.6}, "HSE06-D3(BJ)": {"highest_filled": -5.88, "lowest_empty": -2.08}}, "dipole_e_Å": -0.12}, {"state": "the leaving gas", "is": "a molecule of C₄H₅N", "lengths_Å": {"H97–N119": 1.0}, "bonded_neighbours_Å": {"H97": "N119 1.00", "N119": "H97 1.00, C120 1.37, C123 1.37", "C120": "H124 1.08, N119 1.37, C121 1.37", "C121": "H125 1.08, C120 1.37, C122 1.42", "C122": "H126 1.08, C123 1.37, C121 1.42", "C123": "H127 1.08, N119 1.37, C122 1.37"}, "bader_charges_e": {"H97": 0.42, "N119": -1.3, "C120": 0.39, "C121": -0.02, "C122": -0.02, "C123": 0.39}, "homo_lumo_gap_eV": {"r²SCAN+rVV10": 5.08, "HSE06-D3(BJ)": 5.25}}, {"state": "the settled product", "bonded_neighbours_Å": {"O96": "H99 0.99, Si72 1.64, Ru102 2.17", "O98": "Si74 1.58, Ru102 2.11", "H99": "O96 0.99", "Ru102": "C108 2.08, C109 2.10, C103 2.10, C104 2.12, C107 2.12, O98 2.11, O96 2.17"}, "bader_charges_e": {"O96": -1.45, "O98": -1.51, "H99": 0.65, "Ru102": 0.82}, "gap_eV": {"r²SCAN+rVV10": 2.58, "HSE06-D3(BJ)": 3.91}, "dipole_e_Å": -0.22}], "vibrations_at_its_top": {"method": "r²SCAN+rVV10, harmonic, with imaginary wavenumbers written as negative", "moving_atoms": "C11H15NO3Ru", "zero_point_energy_less_the_reactants_eV": 0.01, "wavenumbers_per_cm": [3260, 3249, 3245, 3241, 3236, 3225, 3208, 3194, 3138, 3098, 3042, 3030, 3006, 2884, 2142, 1560, 1496, 1491, 1487, 1474, 1453, 1431, 1411, 1400, 1396, 1392, 1387, 1378, 1330, 1302, 1277, 1244, 1219, 1209, 1138, 1096, 1093, 1071, 1065, 1059, 1050, 1045, 1034, 1025, 1015, 997, 988, 925, 920, 904, 894, 878, 866, 856, 849, 843, 842, 830, 807, 794, 781, 776, 640, 627, 606, 592, 570, 494, 436, 410, 392, 374, 373, 332, 328, 318, 304, 297, 266, 236, 217, 196, 179, 154, 113, 103, 82, 79, 51, 43, 40, 27, -78]}, "positions_Å": {"the saddle": "Si72 8.28 6.31 14.74; Si74 7.39 1.88 14.86; O96 8.51 4.98 15.59; H97 8.07 5.05 17.18; O98 7.27 2.91 16.08; H99 7.75 3.81 15.82; Ru102 5.25 3.46 17.70; C103 3.17 3.63 17.86; C104 3.51 3.78 16.48; C105 3.28 4.98 15.62; C106 4.36 5.16 14.55; C107 4.11 2.55 16.07; C108 4.18 1.66 17.17; C109 3.59 2.32 18.30; H110 2.67 4.38 18.47; H111 3.23 5.87 16.26; H112 2.30 4.88 15.16; H113 4.21 6.09 14.02; H114 4.33 4.35 13.82; H115 5.35 5.17 15.01; H116 4.51 2.36 15.08; H117 4.58 0.66 17.15; H118 3.47 1.91 19.29; N119 7.52 4.89 18.06; C120 6.27 5.46 18.24; C121 5.65 4.82 19.34; C122 6.49 3.70 19.66; C123 7.62 3.79 18.84; H124 6.02 6.37 17.73; H125 4.79 5.16 19.88; H126 6.34 2.99 20.45; H127 8.46 3.11 18.75", "the surface after the step": "Si72 8.27 6.33 14.72; Si74 7.40 1.86 14.88; O96 8.56 4.98 15.55; O98 7.26 2.80 16.17; H99 7.94 4.25 15.77; Ru102 5.51 2.98 17.11; C103 3.75 3.83 17.95; C104 3.74 3.92 16.52; C105 3.72 5.18 15.72; C106 4.50 5.09 14.42; C107 3.81 2.58 16.01; C108 3.89 1.68 17.13; C109 3.84 2.47 18.33; H110 3.75 4.68 18.63; H111 4.11 6.00 16.34; H112 2.67 5.43 15.51; H113 4.50 6.05 13.91; H114 4.08 4.35 13.74; H115 5.54 4.81 14.61; H116 3.85 2.29 14.97; H117 3.99 0.61 17.07; H118 3.91 2.09 19.33"}}, {"sort": "exchange of its EtCp with the face's O–H", "equation": "O–H* + Ru(EtCp)(NC₄H₄) → O–Ru(NC₄H₄)* + EtCpH", "reacting_bonds": {"where_the_path's_search_began": "at an OH bonded to one Si, with that group's own hydrogen", "bonds_to_form": ["H99–C107", "Ru102–O98"], "bonds_to_break": ["O98–H99"], "bonds_free_to_break_or_stay": ["Ru102–C103", "Ru102–C104", "Ru102–C107", "Ru102–C108", "Ru102–C109"]}, "outcome": "One saddle was found on the path. The product has a lower form, which a learned potential found and DFT relaxed, and the way to it wasn't calculated.", "doubts": ["Its rate, and any one energy for its whole equation, let the by-product leave as the product takes its settled form, which has more bonds to the face. No barrier to that was searched for, so the rate is an upper limit.", "Some of these results are doubtful; see the notes after them."], "reference": "Its energies count from another form of the surface, 0.02 eV below the prepared one in r²SCAN+rVV10, unlike the binding's. A barrier from the bound molecule, and the rates, take each state from its own form of the surface, and the plain difference of the two states' energies is 0.02 eV smaller.", "values": [{"quantity": "barrier, from the bound molecule to the highest saddle", "eV": {"r²SCAN+rVV10": 1.91, "HSE06-D3(BJ)": 2.15, "optB88-vdW": 1.73, "rev-vdW-DF2": 1.85, "ωB97M-V": 2.08}, "agreement": "The slab's 5 methods with dispersion span 0.42 eV, or 22% of r²SCAN+rVV10's value."}, {"quantity": "energy of the highest saddle, from the reactants apart", "eV": {"r²SCAN+rVV10": 0.42, "HSE06-D3(BJ)": 0.52, "optB88-vdW": -0.03, "rev-vdW-DF2": 0.4, "ωB97M-V": 0.59}, "agreement": "The slab's 5 methods with dispersion lie on both sides of zero, and span 0.62 eV, or 148% of r²SCAN+rVV10's value."}, {"quantity": "reaction energy with all the products on the surface, from the reactants apart", "eV": {"r²SCAN+rVV10": 0.1, "HSE06-D3(BJ)": 0.28, "optB88-vdW": -0.31, "rev-vdW-DF2": 0.1, "ωB97M-V": 0.3}, "agreement": "The slab's 5 methods with dispersion disagree on the sign, and span 0.61 eV, or 610% of r²SCAN+rVV10's value."}, {"quantity": "reaction energy with the by-product in the gas, from the reactants apart", "eV": {"r²SCAN+rVV10": 2.29, "HSE06-D3(BJ)": 2.27, "optB88-vdW": 2.01, "rev-vdW-DF2": 2.21, "ωB97M-V": 2.3}, "agreement": "The slab's 5 methods with dispersion agree on the sign, and span 0.29 eV, or 13% of r²SCAN+rVV10's value."}, {"quantity": "the same, with the product in its settled form", "eV": {"r²SCAN+rVV10": 1.74, "HSE06-D3(BJ)": 1.75, "optB88-vdW": 1.46, "rev-vdW-DF2": 1.74, "ωB97M-V": 1.75}, "agreement": "The slab's 5 methods with dispersion agree on the sign, and span 0.29 eV, or 17% of r²SCAN+rVV10's value."}, {"quantity": "desorption energy of the by-product, which includes the surface's relaxation afterwards, with no barrier searched for", "eV": {"r²SCAN+rVV10": 2.19, "HSE06-D3(BJ)": 1.99, "optB88-vdW": 2.32, "rev-vdW-DF2": 2.11, "ωB97M-V": 2.0}, "agreement": "The slab's 5 methods with dispersion agree on the sign, and span 0.33 eV, or 15% of r²SCAN+rVV10's value."}], "states": [{"state": "the saddle", "is": "a saddle", "energy_eV": 0.42, "lengths_Å": {"H99–C107": 1.1, "Ru102–O98": 3.01, "O98–H99": 2.37, "Ru102–C103": 2.2, "Ru102–C104": 2.26, "Ru102–C107": 2.48, "Ru102–C108": 2.18, "Ru102–C109": 2.17}, "angles_deg": {"O98–H99–C107": 138, "Ru102–C107–H99": 85, "H99–O98–Ru102": 57, "C103–Ru102–O98": 133, "C104–Ru102–O98": 99, "C107–Ru102–O98": 73, "C108–Ru102–O98": 83, "C109–Ru102–O98": 121}, "imaginary_wavenumber_per_cm": 55, "bonded_neighbours_Å": {"O98": "Si74 1.57", "H99": "C107 1.10", "Ru102": "9 C at 2.10 to 2.48, N119 2.21", "C103": "H110 1.08, C104 1.40, C109 1.43, Ru102 2.20", "C104": "C103 1.40, C105 1.49, C107 1.51, Ru102 2.26", "C107": "H99 1.10, H116 1.11, C108 1.50, C104 1.51, Ru102 2.48", "C108": "H117 1.08, C109 1.40, C107 1.50, Ru102 2.18", "C109": "H118 1.08, C108 1.40, C103 1.43, Ru102 2.17"}, "bader_charges_e": {"O98": -1.56, "H99": 0.08, "Ru102": 0.83, "C103": -0.09, "C104": -0.1, "C107": -0.02, "C108": -0.11, "C109": -0.07}, "gap_eV": {"r²SCAN+rVV10": 2.23, "HSE06-D3(BJ)": 3.42}, "dipole_e_Å": -0.21}, {"state": "the path's end", "is": "a minimum", "energy_eV": 0.1, "lengths_Å": {"H99–C107": 1.09, "Ru102–O98": 2.22, "O98–H99": 2.43, "Ru102–C103": 2.16, "Ru102–C104": 2.26, "Ru102–C107": 2.73, "Ru102–C108": 2.24, "Ru102–C109": 2.16}, "bonded_neighbours_Å": {"O98": "Si74 1.59, Ru102 2.22", "H99": "C107 1.09", "Ru102": "8 C at 2.14 to 2.28, N119 2.21, O98 2.22", "C103": "H110 1.08, C104 1.42, C109 1.43, Ru102 2.16", "C104": "C103 1.42, C105 1.50, C107 1.52, Ru102 2.26", "C107": "H99 1.09, H116 1.10, C108 1.51, C104 1.52", "C108": "H117 1.08, C109 1.41, C107 1.51, Ru102 2.24", "C109": "H118 1.08, C108 1.41, C103 1.43, Ru102 2.16"}, "bader_charges_e": {"O98": -1.49, "H99": 0.03, "Ru102": 0.93, "C103": -0.1, "C104": -0.09, "C107": 0.07, "C108": -0.1, "C109": -0.09}, "gap_eV": {"r²SCAN+rVV10": 2.75, "HSE06-D3(BJ)": 3.91}, "dipole_e_Å": -0.23}, {"state": "the surface after the step", "is": "a minimum", "lengths_Å": {"Ru102–O98": 1.96}, "bonded_neighbours_Å": {"O98": "Si74 1.61, Ru102 1.96", "Ru102": "O98 1.96, C123 2.07, C122 2.08, C121 2.08, C120 2.09, N119 2.14"}, "bader_charges_e": {"O98": -1.45, "Ru102": 0.83}, "gap_eV": {"r²SCAN+rVV10": 2.45, "HSE06-D3(BJ)": 3.83}, "band_edges_from_the_vacuum_eV": {"r²SCAN+rVV10": {"highest_filled": -5.64, "lowest_empty": -3.19}, "HSE06-D3(BJ)": {"highest_filled": -6.48, "lowest_empty": -2.65}}, "dipole_e_Å": -0.23}, {"state": "the settled product", "bonded_neighbours_Å": {"O98": "Si74 1.58, Ru102 2.05", "Ru102": "O98 2.05, O96 2.16, C123 2.07, C120 2.07, C121 2.09, C122 2.11, N119 2.14"}, "bader_charges_e": {"O98": -1.49, "Ru102": 0.91}, "gap_eV": {"r²SCAN+rVV10": 2.51, "HSE06-D3(BJ)": 3.91}, "dipole_e_Å": -0.31}], "notes_on_the_results": {"doubts": ["Another proposed path, which might be lower, came to nothing in DFT. A fragment took another site first."]}}], "rates": {"about": "Rates are by transition-state theory, from each named method's energies on r²SCAN+rVV10's structures, with a value for each temperature. The spread is the range of the methods' logarithms. rev-vdW-DF2 and optB88-vdW are close kin, so their agreement shows little. Gases are ideal, with their translation, rigid rotation, symmetry number and spin. Calculated vibrations are r²SCAN+rVV10's harmonic ones, of the whole molecule and of the surface's light atoms that it engages. A small imaginary one counts as real, and any under 50 cm⁻¹ is raised to that. Every site is taken to cover 0.2 nm², to match the calculated one, to ignore its neighbours and to trap each molecule that strikes it while it's empty. Desorption follows from that by detailed balance. “At once” marks a constant over kT/h, about 10¹³ s⁻¹, where this theory fails and no spread is given. A reaction's rate is how fast an unreacted site is converted for good, if that were its only reaction. A product can fall back until its by-product leaves, or until a further step uses it up, which is assumed to take a second. Only the time that a site spends unreacted is counted, so a rate can exceed that step's. The rate includes the wait for a molecule, so it can't exceed the collisions, and methods that all reach that limit may still differ on the barrier. Tunnelling, other conformers and a weakly bound molecule's free gliding are left out, so the spread isn't the whole error. These are single steps on an ideal face, and not rates of growth.", "celsius": [150, 250, 350, 450], "gas_pressure_Pa": 10, "log10_collisions_with_a_site_per_second": [4.2, 4.2, 4.1, 4.1], "the_whole_molecule": {"vibrations": "calculated", "entropy_of_adsorption_J_per_mol_K_at_250_C_and_1_bar": -207, "desorption": {"log10_prefactor_per_second_at_250_C": 18.8, "arrhenius_activation_energy_eV_at_250_C": {"r²SCAN+rVV10": 1.4, "rev-vdW-DF2": 1.35, "optB88-vdW": 1.67, "HSE06-D3(BJ)": 1.54, "ωB97M-V": 1.4}, "log10_rate_constant_per_second": {"r²SCAN+rVV10": [2.0, 5.2, 7.4, 8.9], "rev-vdW-DF2": [2.6, 5.7, 7.8, 9.3], "optB88-vdW": [-1.1, 2.7, 5.3, 7.1], "HSE06-D3(BJ)": [0.4, 3.9, 6.3, 8.0], "ωB97M-V": [2.0, 5.3, 7.4, 8.9], "spread": [3.7, 3.0, 2.5, 2.2]}}, "log10_share_of_sites_taken_if_it_did_not_react": {"r²SCAN+rVV10": [0.0, -1.1, -3.3, -4.9], "rev-vdW-DF2": [0.0, -1.6, -3.7, -5.2], "optB88-vdW": [0.0, 0.0, -1.2, -3.0], "HSE06-D3(BJ)": [0.0, -0.2, -2.2, -3.9], "ωB97M-V": [0.0, -1.1, -3.3, -4.9], "spread": [0.0, 1.6, 2.5, 2.2]}}, "reactions": [{"equation": "O–H* + Ru(EtCp)(NC₄H₄) → O–Ru(EtCp)* + pyrrole", "vibrations": "calculated", "over_its_transition_state_from_the_bound_molecule": {"log10_prefactor_per_second_at_250_C": 12.6, "arrhenius_activation_energy_eV_at_250_C": {"r²SCAN+rVV10": 1.02, "rev-vdW-DF2": 1.01, "optB88-vdW": 0.96, "HSE06-D3(BJ)": 1.21, "ωB97M-V": 1.15}, "log10_rate_constant_per_second": {"r²SCAN+rVV10": [0.5, 2.8, 4.4, 5.5], "rev-vdW-DF2": [0.6, 2.9, 4.4, 5.6], "optB88-vdW": [1.1, 3.3, 4.8, 5.9], "HSE06-D3(BJ)": [-1.8, 1.0, 2.8, 4.2], "ωB97M-V": [-1.0, 1.6, 3.4, 4.6], "spread": [2.9, 2.3, 2.0, 1.7]}}, "log10_reverse_rate_constant_per_second": {"r²SCAN+rVV10": [9.0, 9.5, 9.9, 10.2], "rev-vdW-DF2": [9.1, 9.6, 10.0, 10.3], "optB88-vdW": [8.7, 9.3, 9.7, 10.0], "HSE06-D3(BJ)": [9.4, 9.9, 10.2, 10.4], "ωB97M-V": [9.3, 9.8, 10.2, 10.4], "spread": [0.7, 0.6, 0.5, 0.4]}, "log10_chance_that_a_colliding_molecule_reacts_before_it_leaves": {"r²SCAN+rVV10": [-5.6, -4.6, -4.0, -3.7], "rev-vdW-DF2": [-5.9, -4.8, -4.2, -4.0], "optB88-vdW": [-1.9, -1.6, -1.5, -1.5], "HSE06-D3(BJ)": [-5.0, -4.2, -3.8, -3.9], "ωB97M-V": [-5.6, -4.6, -4.3, -4.4], "spread": [4.0, 3.2, 2.8, 2.9]}, "log10_rate_per_site_per_second_if_it_were_the_only_reaction": {"r²SCAN+rVV10": [-3.6, -0.5, 0.1, 0.4], "rev-vdW-DF2": [-3.3, -0.7, -0.1, 0.1], "optB88-vdW": [-3.1, 1.0, 2.6, 2.5], "HSE06-D3(BJ)": [-4.6, -0.4, 0.3, 0.2], "ωB97M-V": [-3.5, -0.5, -0.2, -0.3], "spread": [1.5, 1.7, 2.8, 2.8]}}, {"equation": "O–H* + Ru(EtCp)(NC₄H₄) → O–Ru(NC₄H₄)* + EtCpH", "vibrations": "calculated", "over_its_transition_state_from_the_bound_molecule": {"log10_prefactor_per_second_at_250_C": 12.7, "log10_rate_constant_per_second": {"r²SCAN+rVV10": [-10.1, -5.8, -2.8, -0.7], "rev-vdW-DF2": [-9.3, -5.1, -2.3, -0.2], "optB88-vdW": [-7.9, -4.0, -1.3, 0.6], "HSE06-D3(BJ)": [-12.9, -8.0, -4.7, -2.3], "ωB97M-V": [-12.1, -7.4, -4.1, -1.8], "spread": [5.0, 4.0, 3.4, 2.9]}}, "log10_rate_per_site_per_second_if_it_were_the_only_reaction": {"r²SCAN+rVV10": [-18.2, -12.2, -9.5, -7.6], "rev-vdW-DF2": [-17.6, -12.2, -9.5, -7.7], "optB88-vdW": [-17.7, -10.9, -7.2, -5.6], "HSE06-D3(BJ)": [-19.9, -12.6, -9.6, -7.7], "ωB97M-V": [-18.3, -12.3, -9.6, -7.8], "spread": [2.3, 1.7, 2.4, 2.2]}}]}, "run_times": ["placing of the adsorbate's starts, by geometry alone: 7 s on 4 vCPUs (AMD EPYC).", "relaxations with a learned potential, and not DFT, 2 runs (127 atoms): 2 to 66 s each on one shared H100.", "anneals by molecular dynamics, and relaxations with a learned potential, and not DFT, 4 runs (110 to 127 atoms): 45 to 65 s each on one shared H100.", "search for poses with the learned potential PET-MAD-S 1.6.0 and D3 (127 atoms): 2,741 s on 16 vCPUs (AMD EPYC).", "r²SCAN+rVV10 relaxation, with the learned potential PET-MAD choosing the steps, 19 runs (101 to 127 atoms): 36 to 402 s each on 16 vCPUs (AMD EPYC, Intel Xeon).", "r²SCAN+rVV10 single point, with a search for lower electronic states, 24 runs (101 to 127 atoms): 47 to 476 s each on 16 vCPUs (AMD EPYC, Intel Xeon).", "r²SCAN+rVV10 relaxation of a molecule in the DFT code, with the learned potential PET-MAD choosing the steps (26 atoms): 90 s on 16 vCPUs (AMD EPYC).", "r²SCAN+rVV10 single point of a molecule in the DFT code, with a search for lower electronic states (26 atoms): 61 s on 16 vCPUs (Intel Xeon).", "search for the step's paths with the learned potential PET-MAD and D3(BJ), 2 runs (127 atoms): 4,216 to 11,213 s each on 16 vCPUs (Intel Xeon).", "first guesses at the step's saddles with the learned potential PET-MAD and D3(BJ), 2 runs (127 atoms): 372 to 379 s each on 16 vCPUs (AMD EPYC).", "searches for saddles and their ends with a learned potential, and not DFT, 6 runs (127 atoms): 34 to 536 s each on one shared H100.", "turning groups about their bonds, with no energies, 2 runs: 3 to 4 s each on 4 vCPUs (Intel Xeon).", "checks of the proposed structures with the learned potential PET-MAD and D3(BJ), 2 runs (127 atoms): 308 to 314 s each on 8 vCPUs (Intel Xeon).", "r²SCAN+rVV10 search for saddles and their ends in the DFT code, with the learned potential PET-MAD choosing the steps, 3 runs (127 atoms): 733 to 4,201 s each on 32 vCPUs (AMD EPYC, Intel Xeon).", "r²SCAN+rVV10 relaxation of a molecule in the DFT code, with the learned potential PET-MAD choosing the steps, 3 runs (10 to 17 atoms): 32 to 109 s each on 8 vCPUs (Intel Xeon).", "r²SCAN+rVV10 single point of a molecule in the DFT code, with a search for lower electronic states, 3 runs (10 to 17 atoms): 23 to 167 s each on 8 vCPUs (AMD EPYC, Intel Xeon).", "rev-vdW-DF2 single point, with a search for lower electronic states, 7 runs (101 to 127 atoms): 30 to 189 s each on 16 vCPUs (AMD EPYC, Intel Xeon).", "optB88-vdW single point, with a search for lower electronic states, 7 runs (101 to 127 atoms): 29 to 163 s each on 16 vCPUs (AMD EPYC, Intel Xeon).", "HSE06-D3(BJ) single point, with a search for lower electronic states, 6 runs (101 to 127 atoms): 192 to 413 s each on 16 vCPUs (AMD EPYC, Intel Xeon).", "a run of the DFT code that needed more memory, 6 runs (110 to 127 atoms): 507 to 3,015 s each on 16 vCPUs (AMD EPYC, Intel Xeon).", "ωB97M-V single point, with a search for lower electronic states, 4 runs (110 to 117 atoms): 600 to 4,879 s each on 32 vCPUs (AMD EPYC, Intel Xeon).", "rev-vdW-DF2 single point of a molecule in the DFT code, with a search for lower electronic states (26 atoms): 41 s on 16 vCPUs (Intel Xeon).", "optB88-vdW single point of a molecule in the DFT code, with a search for lower electronic states (26 atoms): 53 s on 16 vCPUs (Intel Xeon).", "HSE06-D3(BJ) single point of a molecule in the DFT code, with a search for lower electronic states (26 atoms): 43 s on 16 vCPUs (AMD EPYC).", "ωB97M-V single point of a molecule in the DFT code, with a search for lower electronic states (26 atoms): 152 s on 16 vCPUs (AMD EPYC).", "rev-vdW-DF2 single point of a molecule in the DFT code, with a search for lower electronic states, 3 runs (10 to 17 atoms): 22 to 59 s each on 8 vCPUs (Intel Xeon).", "optB88-vdW single point of a molecule in the DFT code, with a search for lower electronic states, 3 runs (10 to 17 atoms): 20 to 37 s each on 8 vCPUs (Intel Xeon).", "HSE06-D3(BJ) single point of a molecule in the DFT code, with a search for lower electronic states, 3 runs (10 to 17 atoms): 24 to 47 s each on 8 vCPUs (Intel Xeon).", "ωB97M-V single point of a molecule in the DFT code, with a search for lower electronic states, 3 runs (10 to 17 atoms): 79 to 158 s each on 8 vCPUs (Intel Xeon).", "HSE06-D3(BJ) single point, with a search for lower electronic states (101 atoms): 13 s on one H200.", "ωB97M-V single point, with a search for lower electronic states (101 atoms): 31 s on one H200.", "rev-vdW-DF2 single points on 4 structures in the DFT code, with a search for lower electronic states, 2 runs (127 atoms): 174 to 190 s each on 16 vCPUs (AMD EPYC).", "optB88-vdW single points on 4 structures in the DFT code, with a search for lower electronic states, 2 runs (127 atoms): 171 to 385 s each on 16 vCPUs (AMD EPYC, Intel Xeon).", "HSE06-D3(BJ) single points on 4 structures in the DFT code, with a search for lower electronic states, 2 runs (127 atoms): 895 to 1,141 s each on 16 vCPUs (AMD EPYC, Intel Xeon).", "ωB97M-V single points on 4 structures in the DFT code, with a search for lower electronic states (127 atoms): 4,445 s on 16 vCPUs (AMD EPYC).", "ωB97M-V single point, with a search for lower electronic states, 2 runs (101 to 127 atoms): 409 to 665 s each on 16 vCPUs (AMD EPYC).", "ωB97M-V single points on 4 structures in the DFT code, with a search for lower electronic states (127 atoms): 5,291 s on 32 vCPUs (Intel Xeon).", "rev-vdW-DF2 single points on 5 structures in the DFT code, with a search for lower electronic states (127 atoms): 219 s on 16 vCPUs (AMD EPYC).", "optB88-vdW single points on 5 structures in the DFT code, with a search for lower electronic states (127 atoms): 348 s on 16 vCPUs (Intel Xeon).", "HSE06-D3(BJ) single points on 5 structures in the DFT code, with a search for lower electronic states (127 atoms): 1,348 s on 16 vCPUs (AMD EPYC).", "ωB97M-V single points on 5 structures in the DFT code, with a search for lower electronic states (127 atoms): 8,362 s on 32 vCPUs (Intel Xeon).", "r²SCAN+rVV10 force constants by finite differences in the DFT code, 30 runs (26 to 127 atoms): 56 to 2,789 s each on 16 vCPUs (AMD EPYC, Intel Xeon).", "r²SCAN+rVV10 force constants by finite differences in the DFT code, 2 runs (10 to 17 atoms): 596 to 1,271 s each on 8 vCPUs (Intel Xeon)."]}